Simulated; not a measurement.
{"step": "H in the O vacancy → the vacancy + H on a nearby anion, in a cell of charge +1", "site": "a vacancy of O", "place": "2.0 Å into the amorphous Al₂O₃ from interface 1, the upper cation-terminated (001) face of In₀.₅Ga₀.₅As under Al₂O₃", "stack": "Al₂O₃ on cation-terminated In₀.₅Ga₀.₅As(001)", "series": ["the reactions of one O vacancy (at O184, a vacancy of O) in a stack of Al₂O₃ on cation-terminated In₀.₅Ga₀.₅As(001), by the reagent", "the step H in the O vacancy → the vacancy + H on a nearby anion, in a cell of charge +1, at the O vacancy of amorphous Al₂O₃ in a stack of Al₂O₃ on cation-terminated In₀.₅Ga₀.₅As(001), by its depth at interface 1, the upper cation-terminated (001) face of In₀.₅Ga₀.₅As under Al₂O₃"], "model": "The clean cell has 262 atoms and is 11.8 × 11.7 Å in the plane. It repeats 19 Å of In₀.₅Ga₀.₅As and 13 Å of amorphous Al₂O₃, with no vacuum. The cell is a periodic stack of 19 Å of In₀.₅Ga₀.₅As(001), at its own r²SCAN lattice in the plane, and 13 Å of amorphous Al₂O₃, of about 3.2 g/cm³. The alloy is ordered, with In and Ga in alternate planes that are normal to the interface. The channel's two faces have 19 In–O, 14 Ga–O and 2 Ga–H bonds. The film has just enough oxygen to close every shell. The learned potentials NEP89 and PET-MAD melted the film and cooled it over about 140 ps, with restraints that kept the faces' chosen bonds, the layers and a small dipole, and kept it from crystallising. It was chosen from several such quenches for a clean gap and a weak field in the channel, in r²SCAN. r²SCAN made and undid 12 defects in it, to let it settle, and relaxed its atoms and its period. A real interface has many local structures, and this is only one model. The disorder of so small a cell leaves a built-in field of about 0.5 V/nm in the film, in HSE06, which shifts its levels with depth.", "method": "Plane-wave PAW DFT in our DFT code, with waves that fade out about a cutoff of 510 eV and end at 561, the one k-point (¼, ¼, ¼) and 0.01 eV of Gaussian smearing. A model of springs sketched routes for this step, with its possible partners and the sides from which they meet. A learned potential followed those, and proposed 4 routes. The meta-GGA r²SCAN took a single point at each one's top, and relaxed the ends of each, with all atoms free in a fixed lattice. It ran a climbing-image nudged elastic band of five inner images on 2 of them, and the one with about the lowest top is given, with a preference for the named bonds and for low ends. The screened hybrid HSE06 then relaxed that route's ends and band again. The values in the double range-separated hybrid HISS are single points on HSE06's structures. A charge's periodic images are removed by this study's own solution of Komsa and Pasquarello's model for layered dielectrics. A band edge is the bulk's in the same functional, lined up by the potential in its layer. Every functional's start, top and end were solved with a search for lower electronic states. This is one step at one site of one model, and another mechanism can be lower. The energies have no vibrations, tunnelling or temperature.", "known_errors": "Against 10 measured activation energies of H₂'s reaction with dangling bonds and of the H's loss, with zero-point terms, HSE06 was 0.35 eV off on average (16% of their size). That missed our marks, but beat predicting no change between like cases. The others' mean misses were: HISS 0.36 eV (17%), r²SCAN 0.39 eV (18%). At the Si and Ge of a channel, its barriers counted from H₂ in the gas were on average 0.33 eV too low (21%), and its energies to free an H atom 0.48 eV too high (18%). Some of the measured barriers count from H₂ dissolved in the oxide, which could move that first error by 0.1 eV (6%) either way. Those are all in Si, SiGe, SiC or SiO₂, and no other material's, passivant's or step's energy was checked. In 162 cases drawn at random, a wider search from another seed found a top over 0.1 eV lower in r²SCAN for 11, by up to 1.05 eV (65% of its barrier). In 124 cases, VASP's r²SCAN barrier on the same structures differed by 0.01 eV on average (0.9%).", "notes": ["In r²SCAN another route's start, with the reactants placed otherwise, lies 1.23 eV under this one's, so the barrier from there is that much higher.", "In r²SCAN another route's end, with the products placed otherwise, lies 0.27 eV under this one's, so the barrier from there is that much higher.", "The two paths differ in whether In99–H263 changes, so some of the functionals' spread may come from that."], "conventions": "The reaction energy is the end's less the start's. Each is this route's own local minimum, with the reactants or the products side by side, and their lowest form can lie well under it. Atoms keep their numbers in the clean stack, but for added ones and the site's own H, which follow those, and z runs across the layers. Each near atom is given in one periodic image, so a bond may cross the cell's edge. An IAO charge is an atom's charge in our DFT code's intrinsic atomic orbitals. This thin cell's gap is wider than the bulk's, so it can hold a carrier on atoms that it would leave in a thick layer.", "bonds_in_HSE06": {"broken": ["In99–O111", "In99–H263"], "formed": ["O111–H263"]}, "barrier_eV": {"HSE06": 0.65, "HISS": 0.72, "r²SCAN": 0.69}, "reverse_barrier_eV": {"HSE06": 0.28, "HISS": 0.31, "r²SCAN": 0.23}, "reaction_energy_eV": {"HSE06": 0.37, "HISS": 0.41, "r²SCAN": 0.46}, "agreement_of_the_functionals": {"spread_of_the_barrier": "0.07 eV, or 11% of HSE06's barrier", "all_give_the_reaction_energy_one_sign": true}, "paths": {"HSE06": {"distance_along_it_angstrom": [0.0, 0.47, 1.03, 1.6, 2.08, 2.43, 2.72], "uncorrected_energy_eV": [0.0, 0.01, 0.1, 0.39, 0.66, 0.43, 0.4], "lengths_angstrom": {"In99–O111": [2.46, 2.76, 3.1, 3.21, 3.07, 3.03, 3.07], "In99–H263": [1.72, 1.71, 1.7, 1.69, 1.83, 2.09, 2.15], "O111–H263": [2.6, 2.58, 2.33, 1.86, 1.35, 1.03, 1.01], "Al202–H263": [3.27, 3.33, 3.19, 2.93, 2.65, 2.43, 2.38]}}, "r²SCAN": {"distance_along_it_angstrom": [0.0, 0.57, 1.07, 1.7, 2.21, 2.53, 2.81], "uncorrected_energy_eV": [0.0, 0.04, 0.13, 0.43, 0.7, 0.53, 0.49], "lengths_angstrom": {"In99–O111": [2.37, 2.67, 3.02, 3.2, 3.06, 3.02, 3.05], "In99–H263": [1.73, 1.72, 1.71, 1.69, 1.82, 2.06, 2.12], "O111–H263": [2.6, 2.58, 2.38, 1.9, 1.36, 1.05, 1.02], "Al202–H263": [3.23, 3.32, 3.21, 2.92, 2.65, 2.44, 2.39]}}}, "hydrogen's_vibrations_in_r²SCAN": {"moving_atoms_with_all_others_held": ["H263"], "harmonic_modes_per_cm": {"start": [404, 716, 1696], "top": ["712i", 732, 1099], "end": [687, 989, 2491]}, "zero_point_energy_to_add_eV": {"barrier": {"H": -0.061, "D": -0.043}, "reverse_barrier": {"H": -0.145, "D": -0.102}, "reaction_energy": {"H": 0.084, "D": 0.059}}}, "rates": {"about": "Estimates as (kT/h) exp(−barrier/kT), with any zero-point term above, and with no entropy or tunnelling. They are for atoms that already lie as at that end, so the supply of a reactant isn't in them. A barrier under 0.15 eV has none, nor has a path with no top between its ends, or an end that is held or that lies over a dip. The isotope ratio is from the harmonic partition functions of the modes above. An error of 0.1 eV is a factor of 18 at 125 °C, and of 6 at 400 °C.", "forward at 125 °C": {"log10_per_second": {"HSE06": 5.5, "HISS": 4.6, "r²SCAN": 5.0}, "spread_in_decades": 0.9, "rate_over_that_with_D_for_every_moving_H": 1.9}, "forward at 400 °C": {"log10_per_second": {"HSE06": 8.7, "HISS": 8.2, "r²SCAN": 8.4}, "spread_in_decades": 0.5, "rate_over_that_with_D_for_every_moving_H": 1.6}, "reverse at 125 °C": {"log10_per_second": {"HISS": 10.8}, "rate_over_that_with_D_for_every_moving_H": 3.5}, "reverse at 400 °C": {"log10_per_second": {"HISS": 11.9}, "rate_over_that_with_D_for_every_moving_H": 2.2}}, "electrons_in_HSE06": {"gap of In₀.₅Ga₀.₅As, eV": 0.52, "start": {"iao_charges": {"H263": -0.15, "Al202": 1.34, "Al207": 1.38, "In99": 0.69, "O111": -0.92}}, "top": {"iao_charges": {"H263": 0.12, "Al202": 1.35, "Al207": 1.38, "In99": 0.36, "O111": -0.88}}, "end": {"iao_charges": {"H263": 0.32, "Al202": 1.36, "Al207": 1.38, "In99": 0.19, "O111": -0.79}, "localised orbitals over the valence edge of In₀.₅Ga₀.₅As": [{"eV": 0.03, "spin": "both", "filling": 1.0, "largest_shares": {"In99": 0.23, "H263": 0.14, "As96": 0.11, "As89": 0.11}}]}}, "ends_in_HSE06": {"start": [{"atom": "H263", "bonds_angstrom": {"In99": 1.724}}, {"atom": "Al202", "bonds_angstrom": {"O111": 1.725, "O155": 1.767, "O171": 1.815, "O192": 1.898}, "bond_angles_degrees": [81.4, 97.9, 98.2, 106.1, 132.6, 146.7]}, {"atom": "Al207", "bonds_angstrom": {"O141": 1.739, "O162": 1.748, "O136": 1.756, "O209": 1.791}, "bond_angles_degrees": [89.1, 91.0, 105.0, 109.9, 119.2, 139.8]}, {"atom": "In99", "bonds_angstrom": {"H263": 1.724, "O105": 2.142, "O111": 2.457, "As89": 2.624, "As96": 2.95}}, {"atom": "O111", "bonds_angstrom": {"Al202": 1.725, "Al145": 1.737, "In99": 2.457}, "bond_angles_degrees": [101.6, 125.2, 131.1]}], "end": [{"atom": "H263", "bonds_angstrom": {"O111": 1.006}}, {"atom": "Al202", "bonds_angstrom": {"O155": 1.759, "O111": 1.765, "O171": 1.802, "O192": 1.811}, "bond_angles_degrees": [86.4, 93.5, 99.7, 102.9, 129.6, 152.8]}, {"atom": "Al207", "bonds_angstrom": {"O141": 1.738, "O162": 1.746, "O136": 1.757, "O209": 1.791}, "bond_angles_degrees": [89.2, 91.0, 105.7, 109.6, 119.6, 139.1]}, {"atom": "In99", "bonds_angstrom": {"O105": 2.234, "As96": 2.684, "As89": 2.879}, "bond_angles_degrees": [89.0, 89.2, 102.5]}, {"atom": "O111", "bonds_angstrom": {"H263": 1.006, "Al202": 1.765, "Al145": 1.787}, "bond_angles_degrees": [106.8, 115.5, 120.3]}]}, "near_atoms_in_HSE06_angstrom": {"start": {"H263": [-1.02, 0.97, -0.06], "O111": [0.81, -0.73, 0.65], "In99": [0.2, 0.69, -1.26], "Al202": [0.65, -0.49, 2.35], "Al145": [1.09, -2.45, 0.57], "O155": [-1.09, -0.47, 2.67], "H114": [-2.44, -1.69, -0.57], "O231": [-0.49, -2.93, 1.24], "O105": [1.25, 2.56, -1.36], "O137": [3.27, 0.6, -0.05], "As89": [1.52, -0.7, -3.04], "O171": [2.25, 0.3, 2.64], "O107": [1.44, -3.26, -0.94], "Al147": [-1.73, -2.13, 2.32], "O238": [1.92, 2.77, 1.45], "O162": [-0.55, 3.69, 0.5], "Al143": [1.16, 3.55, 0.06], "O134": [2.55, -2.53, 1.62], "Al207": [-1.1, 3.24, 2.1], "O136": [-2.13, 2.05, 2.88], "As96": [-1.68, 2.07, -3.06], "O192": [1.19, -1.51, 3.85], "Al181": [-1.76, 0.67, 3.92], "Al252": [3.22, -1.36, 2.82], "O259": [-0.26, 0.99, 4.83], "Al168": [0.97, -0.26, 5.22]}, "top, those over 0.1 Å from the start": {"H263": [0.0, 0.0, 0.0], "O111": [0.75, -0.74, 0.85], "In99": [-0.14, 0.95, -1.55], "Al202": [0.61, -0.48, 2.54], "O105": [1.18, 2.68, -1.47], "As89": [1.52, -0.61, -3.1], "As96": [-1.77, 2.22, -3.22], "O192": [1.15, -1.52, 3.95]}, "end, those over 0.1 Å from the start": {"H263": [0.13, -0.32, 0.25], "O111": [0.8, -0.79, 0.84], "In99": [-0.31, 0.99, -1.4], "Al202": [0.64, -0.5, 2.57], "Al145": [1.09, -2.55, 0.64], "O105": [1.16, 2.67, -1.47], "As89": [1.49, -0.58, -3.02], "As96": [-1.79, 2.25, -3.24], "O192": [1.14, -1.53, 3.97], "Al168": [0.95, -0.27, 5.32]}}, "other_routes_in_r²SCAN": ["Its top lies 0.29 eV over the given one's."], "run_times": ["r²SCAN relaxation in our DFT code (262 atoms): 176 s on 16 vCPUs (AMD EPYC).", "r²SCAN single point with a search for lower states in our DFT code, 4 runs (262 atoms): 114 to 441 s each on 32 vCPUs (AMD EPYC, AMD EPYC 9755).", "sketches of the reaction's routes from a model of springs: 4 s on 2 vCPUs (AMD EPYC).", "searches for saddles and their ends with a learned potential, and not DFT (262 atoms): 49 s on one shared H100.", "r²SCAN single point in our DFT code, 4 runs (262 atoms): 114 to 217 s each on 16 vCPUs (AMD EPYC 9755, Intel Xeon 6975P-C).", "r²SCAN relaxation of a reaction's end in our DFT code, 8 runs (262 atoms): 246 to 573 s each on 16 vCPUs (AMD EPYC 9755, Intel Xeon).", "r²SCAN elastic band in our DFT code, 2 runs (262 atoms): 1,379 to 3,178 s each on 32 vCPUs (AMD EPYC 9755, Intel Xeon).", "HSE06 relaxation in our DFT code (262 atoms): 330 s on 32 vCPUs (AMD EPYC).", "HSE06 single point with a search for lower states in our DFT code (262 atoms): 55 s on one H200.", "HSE06 relaxation of a reaction's end in our DFT code (262 atoms): 292 s on 32 vCPUs (AMD EPYC).", "HSE06 relaxation of a reaction's end in our DFT code (262 atoms): 19 s on one H100.", "HSE06 elastic band in our DFT code (262 atoms): 126 s on one H100.", "HSE06 single point with a search for lower states in our DFT code, 3 runs (262 atoms): 55 to 56 s each on one H100.", "HISS single point with a search for lower states in our DFT code, 4 runs (262 atoms): 69 to 74 s each on one H100.", "r²SCAN displacements of hydrogen in our DFT code, 3 runs (262 atoms): 229 to 439 s each on 16 vCPUs (AMD EPYC, AMD EPYC 9R45, Intel Xeon)."]}